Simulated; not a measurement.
{"formula": "VN2F4", "space_group": "P2/m", "property": "effective masses", "method": {"name": "r²SCAN+U+rVV10 without spin–orbit coupling or phonons, as the bare bands' conductivity masses, averaged over each edge's carriers at 300 K", "program": "The DFT code and BoltzTraP2 26.3.1"}, "notes": ["A carrier's mass is the harmonic mean over directions.", "The distance to the next band is the least at one k-point, among the states within 0.1 eV of the edge.", "A density-of-states mass is that of one band with both spins which would hold as many carriers.", "The moments are held in their order, which a real crystal may have lost at 300 K. Another order, even of nearly the same energy, can halve or double a heavy mass.", "Values are capped at 50 mₑ. A heavier mass is only rough, and the interpolation's noise can make it far too light.", "These masses can depend strongly on the U, and with the same U two codes differed by a quarter in one of our tests. Real carriers in such a crystal may hop as small polarons, which are left out.", "Coordinates of k are in the reciprocal axes of the conventional cell.", "The remaining notes are on the crystal's structure and ground state.", "In our tests on five chlorides and bromides, the gap in r²SCAN with a U was up to 1.5 eV too narrow. We have tested no fluoride, whose gap may be several eV too narrow.", "r²SCAN+U+rVV10 can choose the wrong magnetic order, or give one to a crystal that really has none.", "A U can give moments to a compound with one d electron that really has none, as it does the metal SrVO₃, and VO₂, whose ions really pair."], "caution": "Some of these results are doubtful; see the notes after them.", "values": {"electron_mass_mₑ": 40, "electron_masses_by_direction_mₑ": {"along b": 19, "along a": 48, "normal to the ab plane": "over 50"}, "electron_density_of_states_mass_mₑ": 22, "effective_density_of_conduction_states_at_300_K_per_cm3": 2.6e+21, "conduction_bottom_at": "zone-boundary point k = (0.5, 0.5, 0)", "distance_to_the_next_conduction_band_of_its_spin_eV": 0.01, "distance_to_the_conduction_bottom_of_the_other_spin_eV": 0.69, "hole_mass_mₑ": 8.7, "hole_masses_by_direction_mₑ": {"along b": 2.9, "at 2° from a": "over 50", "at 2° from the normal to the ab plane": "over 50"}, "hole_density_of_states_mass_mₑ": 16, "effective_density_of_valence_states_at_300_K_per_cm3": 1.6e+21, "valence_top_at": "near k = (0.48, 0.19, −0.08)", "distance_to_the_next_valence_band_of_its_spin_eV": 1.3, "distance_to_the_valence_top_of_the_other_spin_eV": 1.3}, "structure": {"cell": {"a": 4.605, "b": 3.039, "c": 7.483, "beta": 96.82}, "sites": [["V", "1a", 0, 0, 0], ["N", "2n", 0.3805, 0.5, 0.492], ["F", "2m", 0.3252, 0, 0.1423], ["F", "2n", 0.135, 0.5, 0.8704]], "relaxed_in": "r²SCAN+U+rVV10 (U = 1 eV on V)", "starting_structure": "a calculated one from the Alexandria database"}, "ground_state": {"method": "r²SCAN+U+rVV10", "program": "dft", "energy_above_hull_meV_per_atom": 39, "magnetic_order": "ferromagnetic", "kind_of_order_is_decided_in_this_method": false}, "notes_on_the_results": {"notes": ["Electrons, whose edge lies at the zone-boundary point k = (0.5, 0.5, 0): 19.0 mₑ along b, 48.1 along a and 1400 normal to the ab plane, with a harmonic mean of 40.4. Their density-of-states mass, that of one band with both spins which would hold as many carriers as all their valleys do, is 22.3 mₑ. At the edge's own wavevector, the next band of its spin lies 0.07 eV higher. Among the states within 0.1 eV of the edge, that vertical distance falls to about 0.01 eV. The other spin's edge lies about 0.69 eV higher.", "Holes, whose edge lies at a point near k = (0.48, 0.19, −0.08): 2.93 mₑ along b, 290 at 2° from a and 7700 at 2° from the normal to the ab plane, with a harmonic mean of 8.71. Their density-of-states mass, that of one band with both spins which would hold as many carriers as all their valleys do, is 15.8 mₑ. At the edge's own wavevector, the next band of its spin lies 1.51 eV lower. Among the states within 0.1 eV of the edge, that vertical distance falls to about 1.30 eV. The other spin's edge lies about 1.30 eV lower.", "The gap of these bands, 2.22 eV, is well under HSE06's, 4.05, but HSE06 can overstate the gaps of such compounds, so either may be the nearer.", "The remaining notes are on the crystal's structure and ground state.", "The crystal's relaxation began in space group P-1 with 7 atoms in the primitive cell, and ended within 0.03 Å of the higher symmetry of space group P2/m.", "The magnetic order is undecided, since the lowest states are too close to rank with confidence."], "on_the_method": {"known_error": "We have no test on magnets or on bands as narrow as its electrons' and holes', whose masses depend strongly on the functional and the U, and whose real carriers often hop as small polarons."}}, "run_times": {"this_property": ["r²SCAN+U+rVV10 single point with band energies, 5 runs (7 atoms, 384 k-points, spin-polarised): from 12 s (bands at 1 k-point) to 17 s (bands at 320 k-points) on 16 vCPUs (AMD EPYC), summing to 77 s.", "BoltzTraP2, band interpolation and Boltzmann transport (7 atoms, 3 bands, 523 irreducible k-points): 5 s on 4 vCPUs (Intel Xeon).", "Together these used 21 vCPU-minutes."]}}